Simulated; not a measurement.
{"step": "CCHCHCHC* → CHCHCHC* + C*", "face": "Mo₃Si(110)", "about": "Part of a network of reactions for the thermal atomic layer deposition of Mo3Si on itself. The slab was cut from the crystal at rev-vdW-DF2's lattice (a = 4.891 Å), and is 6.7 Å thick, with its lowest 44% of atoms held and Si outermost. In rev-vdW-DF2 it had the lowest surface energy of 15 endings of 5 low-index faces that aren't polar, each in its smallest cell, at chemical potentials midway between those of the film's equilibria with its two neighbouring solids. In rev-vdW-DF2's tests of this slab with Cl, CO and an adatom, a finer k-mesh than the energies' moved an energy of adsorption by up to 0.008 eV (0.5%), a wider cell (where the site was the same) by 0.005 eV (0.3%), and more held layers by 0.05 eV (3.1%), where the percentages are of those energies' mean size.", "method": "Plane-wave PAW DFT in our DFT code. rev-vdW-DF2 made the structures and vibrations, from starts that learned potentials proposed, and r²SCAN+rVV10, optB88-vdW and RPBE are single points on those structures. optB88-vdW is close kin to rev-vdW-DF2, so their agreement shows little, and RPBE has no dispersion, so it binds large fragments too weakly. A star marks what is adsorbed. Each fragment is alone in its cell on a clean face, where a film that grows is crowded and rough. Energies are electronic, with no zero-point energy unless they say so. The slab is Mo48Si24, with its lowest 32 atoms held, in a cell of 1.35 nm² by 25 Å, with a dipole correction. Its k-mesh is 2×2 shifted for structures and 3×3 shifted for energies, which are extrapolated from a Gaussian smearing of 0.2 eV. Each energy had a search for lower electronic states. rev-vdW-DF2's also tested for a magnet, and the other methods have spin only where it found one. Wavenumbers are with the slab held still, so by the reduced mass the stretch of a bond to one of its atoms is too low, by up to about half where that atom is much the lighter. Reactants and products are each at their lowest found, and apart, from runs that aren't among those timed here. Atoms count as bonded within 1.22 times the sum of their covalent radii plus 0.1 Å, and hollows of different stacking aren't told apart.", "search": "The learned potential PET-MAD began 18 scans and 40 guesses with the bonds half made, and refined the lowest, which it also tried at 24 other places. Another learned potential climbed from 32 copies of the lowest tops. DFT tried 1 of the lowest paths, and a lower one may exist. Moves between sites and conformers are taken to be faster than the step. One calculator jumped between all these structures, which is the likely cause of any warning on its trajectory's energy.", "known_errors": ["Against 15 barriers of small molecules on Ru, Rh, Ir and NiAl, derived from measurements (three are those of functionals that match molecular beams, one of them RPBE), the mean absolute error was 0.41 eV (46% of the mean size) in rev-vdW-DF2, 0.50 (55%) in r²SCAN+rVV10, 0.35 (39%) in optB88-vdW and 0.16 (18%) in RPBE. On average rev-vdW-DF2 put the 7 from the gas 0.56 eV (77%) too low, the 5 splittings on the surface 0.29 eV (31%) too low and the 3 recombinations 0.28 eV (22%) too high. In rev-vdW-DF2, 29 differences between them of over 0.2 eV (0.87 on average) were 58% off, and 86% had the right sign. So rev-vdW-DF2 missed our pass mark (0.2 eV and 25%, with differences under 50% off and 85% right in sign). RPBE met it. Trends between faces are barely tested. No measured case had a halogen, a precursor or a large ligand, or was on Mo or a silicide.", "A random 162 steps were searched again on PET-MAD alone, about three times as hard and from another seed. In rev-vdW-DF2 its top was over 0.1 eV lower (about 14% of a typical barrier) in 24, and that much higher in 11. Only 10 of the lower ones were converged saddles that lead to the products, and those were at most 0.5 eV lower.", "As a test of the program alone, VASP made r²SCAN+rVV10 single points on the same structures for 1099 steps of smaller fragments without spin. Its barriers differed from our DFT code's by a mean 0.004 eV (0.6% of their mean size), and by at most 0.03."], "outcome": "The top is a saddle that was converged on DFT's forces, with a negative curvature along its mode. DFT relaxations from its two sides gave the structures before and after it. Those could stop at 0.05 eV/Å, so either may be a shelf and no true minimum.", "top_above_the_reactants_eV": {"rev-vdW-DF2": 1.53, "r²SCAN+rVV10": 1.55, "optB88-vdW": 1.54, "RPBE": 1.49, "range": "0.06 eV, 4% of their mean size (0.02 eV without RPBE)"}, "reaction_energy_eV": {"rev-vdW-DF2": 0.72, "r²SCAN+rVV10": 0.7, "optB88-vdW": 0.79, "RPBE": 0.94, "range": "0.24 eV, 30% of their mean size (0.09 eV without RPBE)", "signs": "agree"}, "rates": {"about": "By transition-state theory, at kT/h over the highest in free energy of the top and the two sides, with no tunnelling, diffusion or count of equivalent paths. Where two fragments meet, a constant is per site, and is to be multiplied by both coverages. The adsorbate's atoms vibrate harmonically on a rigid slab, with imaginary modes and those under 50 cm⁻¹ raised to that, which understates the entropy of what is loosely bound.", "°C": [200, 300, 400], "forward": {"rev-vdW-DF2_zero_point_change_to_the_top_eV": -0.08, "rev-vdW-DF2_prefactor_over_the_top_at_300_°C_per_s": "7.4e+12", "log10_rate_constant_per_s": {"rev-vdW-DF2": [-2.7, 0.1, 2.0], "r²SCAN+rVV10": [-2.9, -0.1, 1.9], "optB88-vdW": [-2.7, 0.0, 2.0], "RPBE": [-2.2, 0.5, 2.4], "range": [0.7, 0.6, 0.5], "range_without_RPBE": [0.2, 0.2, 0.1]}}, "backward": {"rev-vdW-DF2_zero_point_change_to_the_top_eV": -0.02, "rev-vdW-DF2_prefactor_over_the_top_at_300_°C_per_s": "1.3e+13", "log10_rate_constant_per_s": {"rev-vdW-DF2": [4.6, 6.1, 7.2], "r²SCAN+rVV10": [4.2, 5.8, 6.9], "optB88-vdW": [5.3, 6.7, 7.7], "RPBE": [7.4, 8.4, 9.1], "range": [3.2, 2.6, 2.2], "range_without_RPBE": [1.1, 0.9, 0.8]}}}, "in_rev-vdW-DF2": {"apart": {"CCHCHCHC*": "C to 2 Mo and 1 Si (×2)", "C*": "C to 3 Mo and 1 Si", "CHCHCHC*": "C to 2 Mo and 1 Si; C to 1 Mo; C to 1 Mo and 1 Si"}, "along_the_path": {"before": {"eV_against_the_top_on_the_structures_mesh": -1.45, "parting_C1–C2_Å": 1.42, "bonded": "C to 2 Mo and 1 Si (×2)"}, "top": {"eV_against_the_top_on_the_structures_mesh": 0.0, "parting_C1–C2_Å": 2.4, "bonded": "C to 2 Mo and 2 Si; C to 1 Si; C to 2 Mo and 1 Si"}, "after": {"eV_against_the_top_on_the_structures_mesh": -0.08, "parting_C1–C2_Å": 3.06, "bonded": "C to 2 Mo and 1 Si (×2); C to 1 Si"}}, "at_the_top": {"bonds_to_the_slab_Å": {"C1–Mo(s)": [1.98, 2.05], "C1–Si(s)": [2.11, 2.22], "C2–Si(s)": [1.88], "C8–Si(s)": [1.86], "C8–Mo(s)": [2.19, 2.33]}, "own_bonds_Å": {"C2–H3": 1.1, "C2–C4": 1.39, "C4–H5": 1.09, "C4–C6": 1.41, "C6–H7": 1.1, "C6–C8": 1.4}, "bader_charge_e": -2.95, "bader_charges_e": {"C1": -1.22, "C2": -0.68, "H3": 0.04, "C4": 0.01, "H5": 0.03, "C6": 0.01, "H7": 0.03, "C8": -1.17}, "work_function_eV": {"clean": 4.7, "with_it": 4.52}, "d_band_centre_of_the_bonded_atoms_when_clean_eV": -0.28, "largest_move_of_a_slab_atom_Å": 0.21, "wavenumbers_cm-1": "159i 110 187 229 246 338 427 431 475 568 577 660 769 826 922 1030 1134 1219 1279 1398 1460 3016 3037 3057", "structure_Å": "C1 0.00 0.00 0.73; C2 1.89 0.67 2.04; H3 1.67 1.63 2.51; C4 2.10 -0.44 2.86; H5 2.03 -0.31 3.94; C6 2.23 -1.74 2.36; H7 2.26 -2.56 3.10; C8 2.22 -2.08 1.00; Mo(s) 0.51 -1.57 -0.49; Mo(s) -0.37 1.44 -0.59; Si(s) -1.88 -0.68 0.05; Si(s) 2.04 0.67 0.17; Mo(s) 3.57 -1.40 -0.58; Si(s) 2.10 -3.67 0.04"}}, "run_times": ["a search for a fragment's poses with the learned potential PET-MAD (80 atoms): 521 s on 16 vCPUs (AMD EPYC).", "a search for a step's saddles with the learned potential PET-MAD (80 atoms): 2,208 s on 16 vCPUs (Intel Xeon).", "rev-vdW-DF2 search for a saddle and its ends in our DFT code, with the learned potential PET-MAD choosing the steps (80 atoms): 561 s on 16 vCPUs (Intel Xeon).", "rev-vdW-DF2 relaxation of a slab in our DFT code (72 atoms): 31 s on 16 vCPUs (AMD EPYC).", "rev-vdW-DF2 single point on a slab in our DFT code, with a search for lower electronic states, 3 runs (72 to 80 atoms): 15 to 560 s each on 16 vCPUs (AMD EPYC, Intel Xeon).", "r²SCAN+rVV10 single point on a slab in our DFT code, with a search for lower electronic states, 2 runs (72 to 80 atoms): 108 to 316 s each on 16 vCPUs (AMD EPYC, Intel Xeon).", "optB88-vdW single point on a slab in our DFT code, with a search for lower electronic states, 2 runs (72 to 80 atoms): 43 to 136 s each on 16 vCPUs (AMD EPYC, Intel Xeon).", "RPBE single point on a slab in our DFT code, with a search for lower electronic states, 2 runs (72 to 80 atoms): 35 to 147 s each on 16 vCPUs (AMD EPYC, Intel Xeon).", "searches for saddles and their ends with a learned potential, and not DFT (80 atoms): 24 s on one shared H100.", "rev-vdW-DF2 force constants of an adsorbate by finite differences in our DFT code, 2 runs (80 atoms): 333 to 655 s each on 16 vCPUs (AMD EPYC, Intel Xeon)."]}